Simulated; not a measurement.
{"formula": "CuMgF4", "space_group": "I4/mcm", "property": "altermagnetism and spin splitting", "method": {"name": "r²SCAN+U (U = 3 eV on Cu)", "program": "dft", "known_error": "Its classing of a given order agreed with a second analysis for all 137 antiferromagnets in our tests, so it is as sure as the calculated order and structure."}, "notes": ["The remaining notes are on the crystal's structure and ground state.", "In our tests on five chlorides and bromides, the gap in r²SCAN with a U was up to 1.5 eV too narrow. We have tested no fluoride, whose gap may be several eV too narrow.", "r²SCAN+U can choose the wrong magnetic order, or give one to a crystal that really has none."], "structure": {"cell": {"a": 5.01, "c": 9.922}, "sites": [["Cu", "4d", 0, 0.5, 0], ["Mg", "4a", 0, 0, 0.25], ["F", "16l", 0.1922, 0.6922, 0.134]], "relaxed_in": "r²SCAN+U (U = 3 eV on Cu)", "starting_structure": "a calculated one from the Materials Project"}, "values": {"is_altermagnet": false, "largest_spin_moment_within_a_sphere_μB": 0.8, "best_other_order_less_best_altermagnet_meV_per_magnetic_atom": -1.7}, "ground_state": {"method": "r²SCAN+U", "program": "dft", "energy_above_hull_meV_per_atom": 76, "magnetic_order": "antiferromagnetic"}, "notes_on_the_results": {"notes": ["In the calculated order, spins are parallel out to 3.54 Å, and opposed in all of the Cu–Cu pairs at 4.96 Å and in none at 5.01 Å. The real crystal's pattern can be another.", "It isn't an altermagnet, since a translation takes one spin's atoms to the other's, which makes the two spins' bands the same at every k-point. Of the orders that were searched, the best altermagnet lies 1.7 meV per Cu higher. That compares the best order of each sort on the structure and k-points of the search's rougher runs, and so leaves out what each gains by relaxing."]}}